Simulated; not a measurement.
{"formula": "Mg4ZnSe5", "space_group": "R3m", "property": "lattice thermal conductivity", "of": {"temperature_K": 300}, "method": {"name": "the phonons' Boltzmann equation with three-phonon, four-phonon and isotope scattering, and wave-like tunnelling between branches, on forces from r²SCAN+rVV10", "program": "The DFT code, phono3py 4.13 and FourPhonon 1.3, with our own scripts for the force constants", "known_error": "In our test of r²SCAN near 300 K on 44 crystals that are bonded in three dimensions, it lay typically 13% above single crystals' measured values and 50% above polycrystals', and one in ten was off by a factor of 2."}, "notes": ["Mg and Zn are ordered here on sites with like surroundings, over which a real sample may mix them at random. The conductivity is the ordered model's. Scattering by disorder is left out, so the disordered alloy's may be several times lower, above all where it mixes unlike masses.", "The conductivity is a mean over directions, for the perfect lattice as it is at 0 K, whether or not that survives to this temperature.", "The force constants were fitted to the forces in 142 randomly displaced supercells, with Born charges found by perturbation theory with r²SCAN.", "The strongest bonds set the cubic forces' share, which says little of a loosely held atom.", "The carriers' medians are weighted by the heat that each mode carries, and that of the free path needn't be the product of the other two. These medians follow whichever modes still carry the heat, so more scattering can raise them.", "Branches are counted from the lowest at each wavevector.", "The phonons' mesh has 867 wavevectors, and a listed mode's share of the heat is that of all its equivalent wavevectors together. The modes nearest Γ also stand for the longer waves that the mesh misses, so their shares, and those of the lowest frequencies, depend on the mesh. The four-phonon rates are sampled at random, so the lifetime and share of a mode that is scattered mostly that way can be far off.", "Tunnelling between branches is in the conductivity, and is left out of the shares of the heat and of the medians.", "The grains' walls are taken to scatter every phonon. The values by axis within one grain have the bulk crystal's tunnelling.", "An element's sites are numbered in the order in which the structure lists them.", "Wavevectors q are in the reciprocal axes of the conventional cell.", "The remaining notes are on the crystal's structure and ground state.", "The gap in r²SCAN+rVV10 is typically 20 to 30% too narrow, by our tests."], "values": {"conductivity_W_per_m_K": 14, "conductivity_by_axis_W_per_m_K": {"a": 15, "b": 15, "c": 11}, "isotopically_pure_conductivity_W_per_m_K": 15, "conductivity_in_100_nm_grains_W_per_m_K": 7.5, "conductivity_by_axis_within_one_100_nm_grain_W_per_m_K": {"a": 8.8, "b": 8.8, "c": 5.0}, "frequency_below_which_heat_is_carried_in_100_nm_grains_cm-1": {"50%": 67, "90%": 118}, "percent_of_heat_by_the_lowest_three_branches_in_100_nm_grains": 35, "lattice_thermal_diffusivity_mm2_per_s": 9.0, "isochoric_heat_capacity_MJ_per_m3_K": 1.51, "heat_carriers": {"median_free_path_nm": 69, "median_speed_km_per_s": 2.3, "median_lifetime_ps": 31, "percent_of_heat_capacity_that_carries_half_the_heat": 3.2}, "frequency_below_which_heat_is_carried_cm-1": {"50%": 54, "90%": 100}, "percent_of_heat_by_frequency_cm-1": {"0 to 20": 6, "20 to 40": 27, "40 to 60": 23, "60 to 80": 21, "80 to 100": 12, "100 to 120": 5, "120 to 140": 2, "over 140": 3}, "percent_of_heat_by_branch": {"1": 15, "2": 17, "3": 12, "4": 7, "5": 12, "6": 5, "7 to 30": 32}, "modes_that_carry_the_most_heat": [{"branch": 5, "at": "q = (0, 0, 1)", "equivalent_wavevectors": 2, "frequency_cm-1": 34, "speed_km_per_s": 5.0, "lifetime_ps": 180, "percent_of_heat": 2.9}, {"branch": 3, "at": "q = (1/17, 0, 0)", "equivalent_wavevectors": 6, "frequency_cm-1": 27, "speed_km_per_s": 4.9, "lifetime_ps": 84, "percent_of_heat": 2.7}, {"branch": 5, "at": "q = (0, 1/17, 1)", "equivalent_wavevectors": 6, "frequency_cm-1": 40, "speed_km_per_s": 4.4, "lifetime_ps": 95, "percent_of_heat": 2.6}, {"branch": 2, "at": "q = (1/17, 0, 0)", "equivalent_wavevectors": 6, "frequency_cm-1": 13, "speed_km_per_s": 2.5, "lifetime_ps": 300, "percent_of_heat": 2.5}, {"branch": 1, "at": "q = (1/17, 0, 0)", "equivalent_wavevectors": 6, "frequency_cm-1": 11, "speed_km_per_s": 2.3, "lifetime_ps": 250, "percent_of_heat": 1.8}, {"branch": 1, "at": "q = (1/17, 0, 1)", "equivalent_wavevectors": 6, "frequency_cm-1": 21, "speed_km_per_s": 2.5, "lifetime_ps": 170, "percent_of_heat": 1.5}, {"branch": 1, "at": "q = (1/17, 1/17, 1)", "equivalent_wavevectors": 12, "frequency_cm-1": 26, "speed_km_per_s": 2.8, "lifetime_ps": 76, "percent_of_heat": 1.3}, {"branch": 2, "at": "q = (1/17, 1/17, 1)", "equivalent_wavevectors": 12, "frequency_cm-1": 28, "speed_km_per_s": 2.9, "lifetime_ps": 70, "percent_of_heat": 1.3}], "heat_capacity_weighted_anharmonic_linewidth_percent_of_frequency": 0.72, "cubic_forces_at_classical_thermal_displacements_percent_of_harmonic": 21, "four_phonon_percent_of_heat_carrying_phonons_scattering": 16, "tunnelling_percent_of_conductivity": 1}, "structure": {"cell": {"a": 4.146, "c": 50.966}, "sites": [["Mg", "3a", 0, 0, 0], ["Mg", "3a", 0, 0, 0.1979], ["Mg", "3a", 0, 0, 0.4011], ["Mg", "3a", 0, 0, 0.5989], ["Zn", "3a", 0, 0, 0.7994], ["Se", "3a", 0, 0, 0.1475], ["Se", "3a", 0, 0, 0.3508], ["Se", "3a", 0, 0, 0.5486], ["Se", "3a", 0, 0, 0.7514], ["Se", "3a", 0, 0, 0.9497]], "relaxed_in": "r²SCAN+rVV10", "starting_structure": "a calculated one from the Alexandria database"}, "ground_state": {"method": "r²SCAN+rVV10", "program": "dft", "energy_above_hull_meV_per_atom": 30, "magnetic_order": "none"}, "notes_on_the_results": {"notes": ["The conductivity would be 22% higher without four-phonon scattering, and 3% lower in the relaxation-time approximation.", "Our own correction for the longest sound waves, which phono3py's mesh samples poorly, gives 8% of the conductivity.", "By the fitted force constants, the lowest optical mode at Γ is 33 cm⁻¹, moving the atoms mostly perpendicular to c, with 67% of its kinetic energy on Se (27% on Se5 and 20% on Se1), 19% on Zn and 14% on Mg; and the lowest mode of the waves that double the cell, at q = (0, 0, 3/2), is 18 cm⁻¹, moving the atoms mostly perpendicular to c, with 65% of its kinetic energy on Se (26% on Se1 and 21% on Se4), 23% on Zn and 12% on Mg. Under 40 cm⁻¹ the fit can be off by tens of cm⁻¹, and can hide a weak instability.", "A separate calculation of its harmonic spectrum, by frozen waves, found no imaginary mode at its own wavevectors."]}, "run_times": {"this_property": ["Drawing of randomly displaced supercells: 1 s on 4 vCPUs (AMD EPYC).", "r²SCAN+rVV10 single point, 142 runs: from 8 s (50 atoms, 4 k-points) to 46 s (50 atoms, 24 k-points) on 16 vCPUs (AMD EPYC), summing to 30 min.", "r²SCAN+rVV10 single point, 4 runs (40 atoms, 4 k-points): 18 to 21 s each on 4 vCPUs (AMD EPYC), summing to 78 s.", "r²SCAN DFPT permittivity and Born charges with their ground state (10 atoms, 100 k-points, further k-points of its own for the field's response): 2.4 min on 4 vCPUs (Intel Xeon Platinum 8488C).", "phono3py and FourPhonon, phonon Boltzmann transport with three-phonon scattering and randomly sampled four-phonon processes, after a fit of force constants to given forces (10 atoms, 867 three-phonon q-points): 2.4 min on 16 vCPUs (AMD EPYC).", "Together these used 9.0 vCPU-hours."]}}